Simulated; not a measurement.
{"formula": "KSnO2", "space_group": "P-1", "property": "electric field gradients and quadrupole couplings", "method": {"name": "r²SCAN", "program": "dft", "known_error": "In our tests on 74 crystals, 83 quadrupole couplings of various elements lay typically 10% from the measured ones, and within 25% four times in five, though small ones can be far off."}, "notes": ["The gradients are for atoms at rest. Vzz is the tensor's principal value of largest size. A coupling is the size of eQVzz/h, for the isotope's tabulated quadrupole moment Q (Stone, IAEA, INDC(NDS)-0833, 2021). A site's number counts its element's sites in the structure's order.", "Spin–orbit coupling is left out, which can move the gradients at and beside Sn. In our tests it moved some heavy elements' by next to nothing, and Bi's in Bi₂Se₃ by over half.", "The remaining notes are on the crystal's structure and ground state.", "The gap in r²SCAN is typically 20 to 30% too narrow, by our tests."], "caution": "Some of these results are doubtful; see the notes after them.", "values": {"sites": {"K1": {"Vzz_1e21_V_per_m2": -3.15, "asymmetry": 0.34, "Vzz_axis": "at 23° to its shortest bond (to O)", "isotope": "39K", "quadrupole_coupling_size_MHz": 4.59, "highest_NQR_line_MHz": 2.34}, "K2": {"Vzz_1e21_V_per_m2": -4.7, "asymmetry": 0.2, "Vzz_axis": "at 42° to its shortest bond (to O)", "isotope": "39K", "quadrupole_coupling_size_MHz": 6.85, "highest_NQR_line_MHz": 3.45}, "Sn1": {"Vzz_1e21_V_per_m2": 9.64, "asymmetry": 0.75}, "Sn2": {"Vzz_1e21_V_per_m2": -30.0, "asymmetry": 0.5}, "O1": {"Vzz_1e21_V_per_m2": -7.41, "asymmetry": 0.99, "isotope": "17O", "quadrupole_coupling_size_MHz": 4.59, "highest_NQR_line_MHz": 1.22}, "O2": {"Vzz_1e21_V_per_m2": 7.09, "asymmetry": 0.65, "isotope": "17O", "quadrupole_coupling_size_MHz": 4.39, "highest_NQR_line_MHz": 1.23}, "O3": {"Vzz_1e21_V_per_m2": 7.13, "asymmetry": 0.82, "isotope": "17O", "quadrupole_coupling_size_MHz": 4.41, "highest_NQR_line_MHz": 1.2}, "O4": {"Vzz_1e21_V_per_m2": -5.68, "asymmetry": 0.18, "isotope": "17O", "quadrupole_coupling_size_MHz": 3.51, "highest_NQR_line_MHz": 1.05}}}, "structure": {"cell": {"a": 6.613, "b": 6.667, "c": 7.408, "alpha": 96.63, "beta": 115.55, "gamma": 101.63}, "sites": [["K", "2i", 0.2273, 0.0191, 0.2356], ["K", "2i", 0.258, 0.554, 0.5145], ["Sn", "2i", 0.2385, 0.509, 0.0006], ["Sn", "2i", 0.2935, 0.1105, 0.7617], ["O", "2i", 0.0169, 0.3309, 0.0911], ["O", "2i", 0.0887, 0.3106, 0.7173], ["O", "2i", 0.4533, 0.7073, 0.2888], ["O", "2i", 0.4806, 0.3092, 0.0585]], "relaxed_in": "r²SCAN", "starting_structure": "a calculated one from the Materials Project"}, "ground_state": {"method": "r²SCAN", "program": "dft", "energy_above_hull_meV_per_atom": 26, "magnetic_order": "none"}, "notes_on_the_results": {"notes": ["Where the asymmetry is near 1, Vzz's sign and axis say little."]}, "run_times": {"this_property": ["r²SCAN single point with electric field gradients (16 atoms, 150 k-points): 22 s on 16 vCPUs (Intel Xeon)."]}}